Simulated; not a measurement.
{"formula": "Mn3Au5", "space_group": "P4/mmm", "property": "magnetic moments under pressure", "method": {"name": "r²SCAN, from cells of slightly less and more volume with the shape and atoms relaxed, at 0 K", "program": "dft", "known_error": "In our tests of r²SCAN on three strongly magnetic metals, the net moment's fall with pressure was within 12% of the measured one in two of them, but three times too small in YFe₂, and in 29 crystals whose d ln m/d ln V was 1 or more, another meta-GGA found no magnetic order in half, and typically differed by a factor of two in the rest."}, "notes": ["r²SCAN can give V, Cr or Mn moments that are too large, or that the real metal lacks, and may then make it far too soft. In one test, on ten metals in which a third or more of the atoms were of those elements and had at least 1 μB, three bulk moduli were 24 to 43% below the measured ones, and the rest within 18%.", "The values leave out spin–orbit coupling.", "The remaining notes are on the crystal's structure and ground state.", "r²SCAN can give a metal moments that are too large, or that the real one lacks, and can choose the wrong order.", "r²SCAN's large moments on Mn made several metals' volumes over 5% too large in our tests."], "structure": {"cell": {"a": 3.379, "c": 11.681}, "sites": [["Mn", "1a", 0, 0, 0], ["Mn", "2h", 0.5, 0.5, 0.3726], ["Au", "1b", 0, 0, 0.5], ["Au", "2g", 0, 0, 0.2562], ["Au", "2h", 0.5, 0.5, 0.1204]], "relaxed_in": "r²SCAN", "starting_structure": "a calculated one from the Alexandria database"}, "values": {"log_moment_slope_with_log_volume": 0.32, "hydrostatic_bulk_modulus_GPa": 127}, "ground_state": {"method": "r²SCAN", "program": "dft", "energy_above_hull_meV_per_atom": 2, "magnetic_order": "antiferromagnetic"}, "notes_on_the_results": {"notes": ["With 2% less and more volume (steps of 0.02 in ln V), and the shape and atoms relaxed, in the same magnetic order, the pressure changes by +2.69 and −2.40 GPa, which is a bulk modulus of 127 GPa. Each 1% of volume changes a by 0.40% and c by 0.19%.", "The integral of the spin density's size, which is 1.73 μB per atom, changes by −0.66% when squeezed and by +0.64% when stretched, so d ln m/d ln V is 0.32."]}, "run_times": {"this_property": ["r²SCAN relaxation in a fixed cell, 5 runs (16 atoms, 484 k-points, spin-polarised): from 32 s (1 step) to 64 s (3 steps) on 16 vCPUs (AMD EPYC), summing to 3.8 min."]}}